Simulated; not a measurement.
{"material": "Lu₃Si₅ on InAs(001)", "family": "semiconductors under one contact", "design": {"semiconductor": "InAs", "face": "(001)", "contact": "Lu3Si5"}, "name": "Lu₃Si₅ on InAs(001)", "semiconductor": "InAs", "semiconductor_face": "(001)", "contact": "Lu3Si5", "contact_structure": "AlB₂ type with ordered vacancies", "contact_space_group": "P-62m", "spin": "none, so any magnetic order is left out", "terminating_element": null, "segregated_element": null, "method": "Periodic cells of alternating semiconductor and contact, each with two interfaces and its own orientation of the contact, which takes the strain. The learned potential PET-MAD chose each cell's endings and arrangement. Our DFT code then relaxed all but the semiconductor's middle in r²SCAN (PAW, 480 eV). A barrier joins r²SCAN's Fermi level to the bulk's HSE06 band edges through the electrostatic potential in that middle, with spin–orbit coupling in the valence edge. It and the interface energy are means of the cell's two interfaces. The interface energy is against the bulk semiconductor and the strained contact, whose strain energy is the learned potential's, at the chemical potentials given, which are in the middle of any range that is left free, and against the pure element for any added atoms. That with no reservoir has each cell at the potentials that favour it least, of those that the two crystals allow. A relaxation has settled once its forces are under 0.12 eV/Å and the next step promises under 0.03 eV, or once they are under 0.35 eV/Å and two steps have gained under 0.03 eV.", "check_against_measurements": {"summary": "The calculated electron barriers were compared with 84 published values, for cleanly laid metals and a few silicides on 16 semiconductors, and their difference between two semiconductors under one contact was 0.42 eV off (root mean square), or 0.38 eV without two partly finished cases. Diamond, SiC, GaN and ZnO were then set aside, as their barriers had been 0.6 to 1.2 eV off in separate checks of changing the contact, and on the other eleven it was 0.30 eV off, against 0.58 eV for predicting none, with barriers that were 0.16 eV too low on average, and nearly 0.4 eV on ZnS, ZnTe and CdTe. The difference between two contacts on one III–V crystal was worse than predicting none, and so was that between two nitrides or other such compounds on Si or Ge. On Ge, counting a later comparison, six of the seven contacts that were calculated under 0.35 eV measure 0.49 to 0.60. The ordered alloys, InAs, GaSb, AlSb, AlP, BP, BAs, BeTe, CdSe, the polar faces of CdS, compound contacts on any of these but Si and Ge, hole barriers, interface energies and the effect of changing the face are unchecked.", "properties": {"electron barrier": {"bar": "missed, with an error in a change of 0.42 eV, against a bar of 0.40 and 1.50 for predicting no change, once two partly finished cases are counted", "least_change_taken_as_resolved": "0.45 eV"}}, "failed": {"a barrier's change between two contacts on one III–V crystal": "an error in a change of 0.22 eV, against a bar of 0.40 and 0.17 for predicting no change", "a barrier's change between two nitrides or other such compounds on Si or Ge": "an error in a change of 0.36 eV, against a bar of 0.40 and 0.26 for predicting no change"}}, "known_limit": "Where our DFT code holds a lanthanide's 4f shell in the core, it uses pslibrary's PAW files with an added f projector. That projector was set by agreement with VASP, so a repeat in VASP isn't wholly independent.", "notes": ["with one cell, the barrier is that of the arrangement found, and another search could give a different one", "arsenic's chemical potential is against its layers as r²SCAN relaxed them, which lie much further apart than in grey arsenic", "the 4f electrons of Lu are held in the core, as for a trivalent atom", "every interface is clean and at 0 K; the search lets the outer 3 to 4 Å of each crystal mix, which for a reactive metal can take up most or all of the contact, as that may be only 11 Å thick", "the search is short and can miss the lowest arrangement, and the barriers have no image lowering or band bending", "the k-mesh is shifted to leave out the zone's centre, so states at a band's very edge aren't sampled; a negative barrier means that the Fermi level lies in the band, and its size is rough", "VASP supplied the band edges' small steps from the k-mesh to the true extrema, and the spin–orbit shift"], "caution": "Some of these results are doubtful; see the notes after them.", "electron_barrier_eV": -0.48, "hole_barrier_eV": 0.73, "hse06_band_gap_eV": 0.25, "interface_energy_J_per_m2": 0.26, "interface_energy_with_no_reservoir_J_per_m2": 0.86, "values_are": "means over the cells", "cells_without_a_result": 0, "barrier_standard_error_eV": 0.14, "barrier_standard_error_is": "from the 0.14 eV by which such a contact's cells usually scatter", "chemical_potentials_against_the_elements_eV": {"In": -0.39, "As": -0.39, "Lu": -0.87, "Si": -0.52}, "cells": [{"contact_face": "(10-10)", "contact_strains_percent": [0.3, -5.2], "area_angstrom2": 74.6, "formula": "As36In32Lu22Si29", "electron_barrier_eV": -0.48, "hole_barrier_eV": 0.73, "interface_energy_J_per_m2": 0.26, "rough_electron_barriers_at_the_semiconductors_upper_and_lower_faces_from_the_field_in_its_middle_eV": [-0.41, -0.56], "k_mesh": [4, 2, 1], "largest_force_eV_per_angstrom": 0.042, "relaxation_settled": true, "thickest_mixed_layer_angstrom": 0.6, "contact_atoms": 51, "contact_atoms_over_3.6_angstrom_from_the_semiconductors": 29, "structure_from_the_learned_potential": {"lattice_angstrom": [[4.319, 4.319, 0.0], [-8.638, 8.638, 0.0], [0.297, -2.05, 38.878]], "species": ["Lu", "Lu", "Lu", "Si", "Si", "Si", "Si", "Si", "Si", "Lu", "Lu", "Lu", "Si", "As", "Lu", "Si", "As", "As", "As", "In", "In", "In", "In", "As", "As", "As", "As", "In", "In", "In", "In", "As", "As", "As", "As", "In", "In", "In", "In", "As", "As", "As", "As", "In", "In", "In", "In", "As", "As", "As", "As", "In", "In", "In", "In", "As", "As", "As", "As", "In", "In", "In", "In", "As", "As", "As", "As", "In", "In", "In", "In", "As", "As", "As", "As", "In", "In", "In", "In", "As", "As", "As", "As", "Lu", "Lu", "Lu", "Si", "Si", "Si", "Si", "Si", "Si", "Lu", "Lu", "Lu", "Lu", "Lu", "Lu", "Si", "Si", "Si", "Si", "Si", "Si", "Lu", "Lu", "Lu", "Si", "Si", "Si", "Si", "Si", "Si", "Si", "Si", "Si", "Lu", "Lu", "Lu"], "cartesian_positions_angstrom": [[-6.586, 8.67, -16.814], [-3.747, 5.848, -16.696], [-0.818, 2.869, -16.706], [-3.805, 8.6, -16.559], [1.931, 2.758, -16.44], [3.589, 4.404, -16.372], [-1.003, 5.665, -16.255], [-2.18, 10.237, -16.295], [0.696, 7.366, -16.191], [1.364, 4.99, -14.728], [-1.55, 8.088, -14.642], [-4.382, 10.879, -14.64], [-4.392, 8.084, -14.301], [-6.696, 8.574, -13.996], [-2.255, 4.432, -13.945], [1.509, 2.253, -13.814], [-0.814, 2.176, -13.586], [-4.442, 5.992, -13.19], [-0.185, 6.396, -12.86], [-2.675, 10.854, -11.663], [-5.741, 10.822, -11.486], [2.011, 6.418, -11.256], [-2.378, 6.511, -11.273], [-6.415, 8.64, -10.069], [-2.232, 8.745, -9.975], [2.235, 4.236, -9.904], [-2.196, 4.308, -9.865], [-8.519, 8.669, -8.416], [-4.362, 8.622, -8.389], [-0.093, 8.623, -8.379], [0.042, 4.289, -8.375], [0.009, 2.148, -6.872], [-0.006, 6.461, -6.893], [-4.325, 6.466, -6.884], [-4.313, 10.808, -6.907], [-6.478, 6.478, -5.344], [2.16, 2.16, -5.344], [-2.16, 2.16, -5.344], [-2.16, 6.478, -5.344], [-6.478, 8.638, -3.818], [2.16, 4.319, -3.818], [-2.16, 4.319, -3.818], [-2.16, 8.638, -3.818], [-4.319, 4.319, -2.29], [-4.319, 8.638, -2.29], [4.319, 4.319, -2.29], [0.0, 4.319, -2.29], [-4.319, 6.478, -0.764], [-4.319, 10.797, -0.764], [0.0, 2.16, -0.764], [0.0, 6.478, -0.764], [-2.16, 2.16, 0.764], [-2.16, 6.478, 0.764], [-6.478, 6.478, 0.764], [2.16, 2.16, 0.764], [-2.16, 4.319, 2.29], [-2.16, 8.638, 2.29], [-6.478, 8.638, 2.29], [2.16, 4.319, 2.29], [4.319, 4.319, 3.818], [0.0, 4.319, 3.818], [0.0, 8.638, 3.818], [-4.319, 8.638, 3.818], [0.0, 2.16, 5.344], [0.0, 6.478, 5.344], [-4.319, 6.478, 5.344], [-4.319, 10.797, 5.344], [-6.482, 6.469, 6.868], [2.142, 2.163, 6.87], [2.157, 6.48, 6.858], [-2.139, 6.492, 6.864], [1.992, 4.325, 8.386], [-1.998, 4.331, 8.376], [-6.604, 8.625, 8.406], [-2.044, 8.64, 8.438], [-4.341, 8.586, 9.726], [4.121, 4.31, 9.9], [-4.106, 4.382, 9.915], [-0.013, 4.392, 10.228], [-4.863, 10.715, 11.302], [-3.927, 6.544, 11.456], [-1.008, 1.481, 12.039], [-3.001, 3.12, 12.094], [1.543, 3.008, 12.79], [-1.385, 5.785, 12.803], [-4.188, 8.727, 12.98], [-1.882, 8.116, 14.464], [-4.785, 11.062, 14.486], [0.959, 5.249, 14.49], [-6.435, 9.403, 14.616], [-3.52, 6.472, 14.737], [-0.665, 3.64, 14.738], [-0.58, 0.878, 14.869], [-3.416, 3.694, 14.9], [-6.302, 6.614, 14.918], [-1.253, 5.877, 16.549], [-4.153, 8.769, 16.533], [1.591, 3.017, 16.53], [1.566, 5.837, 16.712], [-1.293, 8.724, 16.675], [-4.224, 11.616, 16.714], [-1.135, 3.151, 17.073], [-3.984, 6.024, 17.083], [-6.9, 8.918, 16.985], [0.796, 7.923, 18.566], [-2.101, 10.818, 18.507], [3.65, 5.088, 18.558], [0.484, 4.755, 18.584], [-2.382, 7.649, 18.522], [-5.31, 10.509, 18.527], [-1.127, 3.164, 20.207], [-3.994, 6.044, 19.984], [-6.883, 8.914, 19.984], [1.564, 5.842, 20.449], [-1.304, 8.731, 20.358], [-4.195, 11.611, 20.322], [-1.268, 5.908, 20.571], [-4.154, 8.783, 20.526], [1.625, 2.992, 20.582]]}, "structure_relaxed_in_r2scan": {"lattice_angstrom": [[4.319, 4.319, 0.0], [-8.638, 8.638, 0.0], [0.331, -2.081, 38.94]], "species": ["Lu", "Lu", "Lu", "Si", "Si", "Si", "Si", "Si", "Si", "Lu", "Lu", "Lu", "Si", "As", "Lu", "Si", "As", "As", "As", "In", "In", "In", "In", "As", "As", "As", "As", "In", "In", "In", "In", "As", "As", "As", "As", "In", "In", "In", "In", "As", "As", "As", "As", "In", "In", "In", "In", "As", "As", "As", "As", "In", "In", "In", "In", "As", "As", "As", "As", "In", "In", "In", "In", "As", "As", "As", "As", "In", "In", "In", "In", "As", "As", "As", "As", "In", "In", "In", "In", "As", "As", "As", "As", "Lu", "Lu", "Lu", "Si", "Si", "Si", "Si", "Si", "Si", "Lu", "Lu", "Lu", "Lu", "Lu", "Lu", "Si", "Si", "Si", "Si", "Si", "Si", "Lu", "Lu", "Lu", "Si", "Si", "Si", "Si", "Si", "Si", "Si", "Si", "Si", "Lu", "Lu", "Lu"], "cartesian_positions_angstrom": [[-6.613, 8.705, -16.865], [-3.791, 5.89, -16.715], [-0.854, 2.916, -16.769], [-3.848, 8.638, -16.549], [1.897, 2.798, -16.61], [3.532, 4.444, -16.439], [-1.025, 5.7, -16.271], [-2.227, 10.279, -16.329], [0.659, 7.371, -16.227], [1.344, 4.883, -14.717], [-1.615, 8.149, -14.62], [-4.464, 10.959, -14.704], [-4.458, 8.137, -14.244], [-6.751, 8.636, -14.042], [-2.285, 4.466, -13.927], [1.574, 2.254, -13.422], [-0.755, 2.266, -13.702], [-4.442, 6.05, -13.219], [-0.139, 6.448, -12.914], [-2.836, 10.802, -11.807], [-5.822, 10.747, -11.201], [2.109, 6.395, -11.374], [-2.348, 6.539, -11.317], [-6.414, 8.469, -9.99], [-2.234, 8.768, -9.996], [2.266, 4.309, -9.823], [-2.177, 4.295, -9.935], [-8.481, 8.667, -8.367], [-4.324, 8.567, -8.382], [-0.076, 8.613, -8.439], [0.028, 4.319, -8.397], [0.011, 2.179, -6.858], [-0.008, 6.479, -6.885], [-4.315, 6.422, -6.862], [-4.319, 10.775, -6.884], [-6.478, 6.478, -5.344], [2.16, 2.16, -5.344], [-2.16, 2.16, -5.344], [-2.16, 6.478, -5.344], [-6.478, 8.638, -3.818], [2.16, 4.319, -3.818], [-2.16, 4.319, -3.818], [-2.16, 8.638, -3.818], [-4.319, 4.319, -2.29], [-4.319, 8.638, -2.29], [4.319, 4.319, -2.29], [0.0, 4.319, -2.29], [-4.319, 6.478, -0.764], [-4.319, 10.797, -0.764], [0.0, 2.16, -0.764], [0.0, 6.478, -0.764], [-2.16, 2.16, 0.764], [-2.16, 6.478, 0.764], [-6.478, 6.478, 0.764], [2.16, 2.16, 0.764], [-2.16, 4.319, 2.29], [-2.16, 8.638, 2.29], [-6.478, 8.638, 2.29], [2.16, 4.319, 2.29], [4.319, 4.319, 3.818], [0.0, 4.319, 3.818], [0.0, 8.638, 3.818], [-4.319, 8.638, 3.818], [0.0, 2.16, 5.344], [0.0, 6.478, 5.344], [-4.319, 6.478, 5.344], [-4.319, 10.797, 5.344], [-6.482, 6.461, 6.872], [2.144, 2.149, 6.872], [2.157, 6.473, 6.861], [-2.141, 6.508, 6.87], [1.977, 4.314, 8.375], [-1.982, 4.334, 8.354], [-6.618, 8.618, 8.396], [-2.048, 8.647, 8.443], [-4.36, 8.6, 9.74], [4.095, 4.302, 9.906], [-4.079, 4.411, 9.906], [-0.02, 4.377, 10.24], [-4.801, 10.726, 11.316], [-4.002, 6.558, 11.44], [-1.028, 1.518, 12.018], [-3.013, 3.117, 12.072], [1.542, 3.023, 12.794], [-1.414, 5.746, 12.837], [-4.19, 8.708, 12.983], [-1.888, 8.102, 14.519], [-4.782, 11.067, 14.536], [0.933, 5.227, 14.573], [-6.448, 9.395, 14.622], [-3.538, 6.445, 14.788], [-0.675, 3.632, 14.784], [-0.587, 0.877, 14.878], [-3.418, 3.688, 14.916], [-6.308, 6.615, 15.0], [-1.252, 5.888, 16.576], [-4.14, 8.777, 16.52], [1.599, 3.034, 16.525], [1.576, 5.854, 16.753], [-1.277, 8.732, 16.734], [-4.213, 11.634, 16.731], [-1.132, 3.162, 17.132], [-3.976, 6.037, 17.152], [-6.902, 8.922, 17.021], [0.784, 7.921, 18.611], [-2.115, 10.806, 18.546], [3.632, 5.071, 18.578], [0.518, 4.81, 18.61], [-2.363, 7.681, 18.564], [-5.26, 10.558, 18.547], [-1.132, 3.158, 20.242], [-3.997, 6.039, 20.02], [-6.876, 8.94, 19.96], [1.559, 5.864, 20.484], [-1.297, 8.736, 20.393], [-4.175, 11.633, 20.336], [-1.271, 5.914, 20.645], [-4.149, 8.797, 20.568], [1.64, 3.01, 20.617]]}}], "notes_on_the_results": {"notes": ["in cell 1 the two interfaces together are rich in the semiconductor's anions, as the search could choose among a face's endings and add atoms; a real contact with fewer to draw on could have another barrier", "at electron barriers under 0.11 eV the Fermi level is inside r²SCAN's own conduction band, whose electrons may hold the barrier up", "the search could add or remove atoms at the chemical potentials given, as if from a reservoir, and the interface energy includes what that gained; had the two crystals been their only source, with pure elements left over, the same cells would give 0.86 J/m², or less if those elements reacted in turn"]}, "run_times": ["structure search with the learned potential PET-MAD (119 atoms): 528 s on 16 vCPUs (Intel Xeon).", "r²SCAN relaxation in our DFT code (119 atoms): 304 s on 16 vCPUs (AMD EPYC).", "r²SCAN single point in our DFT code (119 atoms): 279 s on 16 vCPUs (AMD EPYC)."]}